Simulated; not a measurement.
{"step": "CH2C(C)CH2O* + O* → CH2C(C)CHO* + OH*", "face": "Ru(10-15)", "about": "Part of a network of reactions for the thermal atomic layer deposition of Ru on itself. The slab was cut from the crystal at rev-vdW-DF2's lattice (a = 2.711, c = 4.276 Å), and is 7.2 Å thick, with its lowest 50% of atoms held. It has narrow (0001) terraces, between steps of both close-packed sorts. In rev-vdW-DF2's tests of this slab with Cl, CO and an adatom, a finer k-mesh than the energies' moved an energy of adsorption by up to 0.01 eV (0.6%), a wider cell (where the site was the same) by 0.01 eV (0.6%), and more held layers by 0.13 eV (7.0%), where the percentages are of those energies' mean size.", "method": "Plane-wave PAW DFT in our DFT code. rev-vdW-DF2 made the structures and vibrations, from starts that learned potentials proposed, and r²SCAN+rVV10, optB88-vdW and RPBE are single points on those structures. optB88-vdW is close kin to rev-vdW-DF2, so their agreement shows little, and RPBE has no dispersion, so it binds large fragments too weakly. A star marks what is adsorbed. Each fragment is alone in its cell on a clean face, where a film that grows is crowded and rough. Energies are electronic, with no zero-point energy unless they say so. The slab is Ru80, with its lowest 40 atoms held, in a cell of 1.35 nm² by 22.5 Å, with a dipole correction. Its k-mesh is 2×2 shifted for structures and 3×3 for energies, which are extrapolated from a Gaussian smearing of 0.2 eV. Each energy had a search for lower electronic states. rev-vdW-DF2's also tested for a magnet, and the other methods have spin only where it found one. Wavenumbers are with the slab held still, so by the reduced mass the stretch of a bond to one of its atoms is too low, by up to about half where that atom is much the lighter. Reactants and products are each at their lowest found, and apart, from runs that aren't among those timed here. Atoms count as bonded within 1.22 times the sum of their covalent radii plus 0.1 Å, and hollows of different stacking aren't told apart.", "search": "The learned potential PET-MAD began 18 scans and 40 guesses with the bonds half made, and refined the lowest, which it also tried at 24 other places. Another learned potential climbed from 32 copies of the lowest tops. DFT tried 2 of the lowest paths, and a lower one may exist. Moves between sites and conformers are taken to be faster than the step. One calculator jumped between all these structures, which is the likely cause of any warning on its trajectory's energy.", "known_errors": ["Against 15 barriers of small molecules on Ru, Rh, Ir and NiAl, derived from measurements (three are those of functionals that match molecular beams, one of them RPBE), the mean absolute error was 0.41 eV (46% of the mean size) in rev-vdW-DF2, 0.50 (55%) in r²SCAN+rVV10, 0.35 (39%) in optB88-vdW and 0.16 (18%) in RPBE. On average rev-vdW-DF2 put the 7 from the gas 0.56 eV (77%) too low, the 5 splittings on the surface 0.29 eV (31%) too low and the 3 recombinations 0.28 eV (22%) too high. In rev-vdW-DF2, 29 differences between them of over 0.2 eV (0.87 on average) were 58% off, and 86% had the right sign. So rev-vdW-DF2 missed our pass mark (0.2 eV and 25%, with differences under 50% off and 85% right in sign). RPBE met it. Trends between faces are barely tested. No measured case had a halogen, a precursor or a large ligand, or was on Mo or a silicide.", "A random 162 steps were searched again on PET-MAD alone, about three times as hard and from another seed. In rev-vdW-DF2 its top was over 0.1 eV lower (about 14% of a typical barrier) in 24, and that much higher in 11. Only 10 of the lower ones were converged saddles that lead to the products, and those were at most 0.5 eV lower.", "As a test of the program alone, VASP made r²SCAN+rVV10 single points on the same structures for 1099 steps of smaller fragments without spin. Its barriers differed from our DFT code's by a mean 0.004 eV (0.6% of their mean size), and by at most 0.03."], "outcome": "The top is a saddle that was converged on DFT's forces, with a negative curvature along its mode. DFT relaxations from its two sides gave the structures before and after it. Those could stop at 0.05 eV/Å, so either may be a shelf and no true minimum.", "top_above_the_reactants_eV": {"rev-vdW-DF2": 1.49, "r²SCAN+rVV10": 1.56, "optB88-vdW": 1.55, "RPBE": 1.75, "range": "0.26 eV, 16% of their mean size (0.07 eV without RPBE)"}, "reaction_energy_eV": {"rev-vdW-DF2": 0.1, "r²SCAN+rVV10": 0.05, "optB88-vdW": 0.15, "RPBE": 0.11, "range": "0.10 eV, 98% of their mean size (0.10 eV without RPBE)", "signs": "agree"}, "rates": {"about": "By transition-state theory, at kT/h over the highest in free energy of the top and the two sides, with no tunnelling, diffusion or count of equivalent paths. Where two fragments meet, a constant is per site, and is to be multiplied by both coverages. The adsorbate's atoms vibrate harmonically on a rigid slab, with imaginary modes and those under 50 cm⁻¹ raised to that, which understates the entropy of what is loosely bound.", "°C": [200, 300, 400], "forward": {"rev-vdW-DF2_zero_point_change_to_the_top_eV": -0.17, "rev-vdW-DF2_prefactor_over_the_top_at_300_°C_per_s": "1.9e+12", "log10_rate_constant_per_s": {"rev-vdW-DF2": [-1.8, 0.7, 2.4], "r²SCAN+rVV10": [-2.6, 0.0, 1.8], "optB88-vdW": [-2.5, 0.1, 2.0], "RPBE": [-4.7, -1.7, 0.4], "range": [2.9, 2.4, 2.0], "range_without_RPBE": [0.8, 0.7, 0.6]}}, "backward": {"rev-vdW-DF2_zero_point_change_to_the_top_eV": -0.13, "rev-vdW-DF2_prefactor_over_the_top_at_300_°C_per_s": "1.0e+12", "log10_rate_constant_per_s": {"rev-vdW-DF2": [-1.3, 1.0, 2.6], "r²SCAN+rVV10": [-2.7, -0.1, 1.7], "optB88-vdW": [-1.5, 0.9, 2.5], "RPBE": [-4.1, -1.3, 0.6], "range": [2.8, 2.3, 2.0], "range_without_RPBE": [1.4, 1.1, 0.9]}}}, "in_rev-vdW-DF2": {"apart": {"CH2C(C)CH2O*": "C to 3 Ru; C to 1 Ru (×2); O to 1 Ru", "O*": "O to 2 Ru", "CH2C(C)CHO*": "C to 3 Ru; C to 2 Ru; C to 1 Ru (×2); O to 1 Ru", "OH*": "O to 2 Ru"}, "along_the_path": {"before": {"eV_against_the_top_on_the_structures_mesh": -0.74, "parting_C6–H7_Å": 1.1, "forming_H7–O10_Å": 2.76, "bonded": "C to 3 Ru; C to 2 Ru; H to 1 Ru; O to 2 Ru (×2)"}, "top": {"eV_against_the_top_on_the_structures_mesh": 0.0, "parting_C6–H7_Å": 1.35, "forming_H7–O10_Å": 1.28, "bonded": "C to 3 Ru; C to 2 Ru; H to 1 Ru; O to 1 Ru; O to 2 Ru"}, "after": {"eV_against_the_top_on_the_structures_mesh": -0.78, "parting_C6–H7_Å": 2.56, "forming_H7–O10_Å": 0.98, "bonded": "C to 3 Ru; C to 1 Ru; C to 2 Ru; H to 1 Ru; O to 1 Ru; O to 2 Ru"}}, "at_the_top": {"bonds_to_the_slab_Å": {"C1–Ru(s)": [1.96, 2.03, 2.07], "C3–Ru(s)": [2.21, 2.37], "H5–Ru(s)": [2.0], "O9–Ru(s)": [2.01], "O10–Ru(s)": [1.9, 2.13]}, "own_bonds_Å": {"C1–C2": 1.43, "C2–C3": 1.46, "C3–H5": 1.15, "C2–C6": 1.48, "C6–H7": 1.35, "C6–O9": 1.35}, "bader_charge_e": -1.73, "bader_charges_e": {"C1": -0.51, "C2": -0.05, "C3": -0.24, "C6": 0.49, "O9": -1.01, "O10": -0.89}, "work_function_eV": {"clean": 4.87, "with_it": 4.73}, "d_band_centre_of_the_bonded_atoms_when_clean_eV": -1.44, "largest_move_of_a_slab_atom_Å": 0.18, "wavenumbers_cm-1": "1432i 139 186 229 283 300 309 361 389 438 448 511 533 632 661 698 880 914 990 1036 1134 1160 1202 1271 1281 1339 1377 2462 2914 3016", "structure_Å": "C1 0.00 0.00 -0.07; C2 0.55 0.69 1.05; C3 1.86 0.27 1.53; H4 2.21 0.67 2.48; H5 1.92 -0.88 1.58; C6 -0.14 1.82 1.71; H7 0.89 2.68 1.63; H8 -0.19 1.73 2.81; O9 -1.25 2.38 1.20; O10 2.05 3.12 1.35; Ru(s) 0.38 1.44 -1.50; Ru(s) 0.67 -1.33 -1.44; Ru(s) -1.85 -0.22 -0.67; Ru(s) 2.72 1.61 -0.01; Ru(s) 2.99 -1.03 -0.10; Ru(s) -1.98 2.51 -0.67; Ru(s) 2.31 4.34 -0.09"}}, "run_times": ["a search for a fragment's poses with the learned potential PET-MAD (89 atoms): 707 s on 16 vCPUs (Intel Xeon).", "a search for a step's saddles with the learned potential PET-MAD (90 atoms): 2,539 s on 16 vCPUs (Intel Xeon).", "rev-vdW-DF2 search for a saddle and its ends in our DFT code, with the learned potential PET-MAD choosing the steps (90 atoms): 2,335 s on 16 vCPUs (Intel Xeon).", "rev-vdW-DF2 relaxation of a slab in our DFT code (80 atoms): 45 s on 16 vCPUs (AMD EPYC).", "rev-vdW-DF2 single point on a slab in our DFT code, with a search for lower electronic states, 3 runs (80 to 90 atoms): 29 to 580 s each on 16 vCPUs (AMD EPYC, Intel Xeon).", "r²SCAN+rVV10 single point on a slab in our DFT code, with a search for lower electronic states, 2 runs (80 to 90 atoms): 156 to 254 s each on 16 vCPUs (AMD EPYC).", "optB88-vdW single point on a slab in our DFT code, with a search for lower electronic states, 2 runs (80 to 90 atoms): 54 to 93 s each on 16 vCPUs (AMD EPYC, Intel Xeon).", "RPBE single point on a slab in our DFT code, with a search for lower electronic states, 2 runs (80 to 90 atoms): 37 to 241 s each on 16 vCPUs (AMD EPYC, Intel Xeon).", "searches for saddles and their ends with a learned potential, and not DFT (90 atoms): 32 s on one shared H100.", "rev-vdW-DF2 force constants of an adsorbate by finite differences in our DFT code, 2 runs (90 atoms): 681 to 1,819 s each on 16 vCPUs (AMD EPYC, Intel Xeon)."]}